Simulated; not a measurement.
{"formula": "AuNbS2", "space_group": "P6_3/mmc", "property": "relaxed structure and formation energy", "method": {"name": "r²SCAN", "program": "dft", "known_error": "On compounds other than oxides and halides in our tests, it missed measured formation enthalpies by 0.06 eV per atom and volumes by 1.6% on average. Its competing phases and elements may have used any of our builds. Put on one zero, their energies agreed within 0.13 meV per atom in nine of ten, but about one magnetic run in fifty ended in another state."}, "notes": ["A learned potential took the relaxation's first steps, and DFT finished it. No distortion of lower symmetry was looked for, except any that an order of spins or orbitals brings, so the crystal may be unstable against one.", "The values with spin–orbit coupling rest on a further run, with no atom moved. All the others leave it out.", "The hull is built from a list of measured and predicted phases of these elements, in the same method. Most of those were relaxed by a learned potential and then loosely by DFT, which in a few left the potential's cell as it was.", "In our tests the cohesive energies of 22 transition metals missed by 0.4 eV per atom on average, and a compound carries its elements' errors in proportion.", "The formation energy is relative to fcc Au, bcc Nb and orthorhombic S₈.", "Our list of phases has no other structure of this formula, so none was compared."], "caution": "Some of these results are doubtful; see the notes after them.", "values": {"formation_energy_eV_per_atom": -0.955, "energy_above_hull_meV_per_atom": 0, "cohesive_energy_eV_per_atom": 4.9, "band_gap_eV": 0.0, "states_at_fermi_level_per_eV_per_atom": 0.04, "unenhanced_sommerfeld_coefficient_mJ_per_K2_per_mol_of_atoms": 0.1, "density_g_per_cm3": 7.82, "volume_Å3_per_atom": 18.79, "magnetic_order": "none", "formation_energy_with_spin_orbit_eV_per_atom": -0.946, "band_gap_with_spin_orbit_eV": 0.0, "states_at_fermi_level_with_spin_orbit_per_eV_per_atom": 0.04, "dimensions_of_bonding": 3, "is_polar": false, "nearest_neighbours_Å": {"Au–S": 2.32, "Nb–S": 2.47}, "neighbours": {"Au": "2 S at 2.32 Å (180° apart)", "Nb": "6 S at 2.47 Å and 6 Nb at 3.35 Å [NbS₆ trigonal prism]", "S": "1 Au at 2.32 Å and 3 Nb at 2.47 Å"}, "shortest_distances_of_other_pairs_Å": {"Au–Au": 3.35}, "lowest_mixture_of_other_formulas": [{"formula": "NbS2", "space_group": "R3m", "share_of_atoms": 0.75, "formation_energy_eV_per_atom": -1.213, "structure_is_from": "the Materials Project"}, {"formula": "Au", "share_of_atoms": 0.25}], "energy_above_that_mixture_meV_per_atom": -46}, "structure": {"cell": {"a": 3.353, "c": 15.433}, "sites": [["Au", "2a", 0, 0, 0], ["Nb", "2c", "1/3", "2/3", 0.25], ["S", "4e", 0, 0, 0.1503]], "relaxed_in": "r²SCAN", "before_relaxation": {"source": "a calculated one from the Open Quantum Materials Database", "space_group": "P6_3/mmc", "cell": {"a": 3.357, "c": 15.574}, "sites": [["Au", "2a", 0, 0, 0], ["Nb", "2c", "1/3", "2/3", 0.25], ["S", "4e", 0, 0, 0.1506]]}}, "notes_on_the_results": {"notes": ["The states at the Fermi level are averaged over about 0.1 eV. Its bands overlap so little that this average may be what gives it most of them, so they and the Sommerfeld coefficient are only rough.", "Through its 6 S, Nb shares edges with 6 Nb. That count leaves out Au.", "The relaxed crystal is itself among the listed phases, one built by analogy.", "No lower state came from starting with parallel spins.", "Any gap is under 0.05 eV, as the valence and conduction bands touch or nearly do. They are at most 0.01 eV apart.", "With spin–orbit coupling it has no gap, as the valence and conduction bands overlap by at least 0.05 eV. Without it there is none, as they touch.", "Its bands, in r²SCAN, touch or overlap only slightly, and that functional can close a real gap."]}, "run_times": {"relaxation_and_ground_state": ["The learned potential PET-MAD, first guess at the structure, which DFT may not use (8 atoms): 12 s on 4 vCPUs (Intel Xeon).", "r²SCAN single point, 6 runs (8 atoms): from 7 s (363 k-points, light settings) to 14 s (900 k-points) on 4 vCPUs (AMD EPYC), summing to 58 s.", "r²SCAN relaxation (8 atoms, 162 k-points, 5 steps): 11 s on 4 vCPUs (AMD EPYC).", "r²SCAN single point with band energies, 3 runs (8 atoms, 432 k-points): from 9 s (bands at 8 k-points) to 16 s (bands at 151 k-points) on 4 vCPUs (AMD EPYC), summing to 36 s.", "r²SCAN single point with band energies (8 atoms, 432 k-points, bands at 379 k-points): 9 s on 16 vCPUs (AMD EPYC).", "r²SCAN single point with density of states (8 atoms, 162 k-points, 1,296-point k-mesh for the density of states): 12 s on 4 vCPUs (AMD EPYC).", "r²SCAN+SOC single point with density of states (8 atoms, 162 k-points, 1,296-point k-mesh for the density of states): 37 s on 16 vCPUs (AMD EPYC).", "r²SCAN+SOC single point with band energies (8 atoms, 162 k-points, bands at 11 k-points): 20 s on 4 vCPUs (AMD EPYC).", "Together these used 22 vCPU-minutes."]}}